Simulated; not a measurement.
{"formula": "ScV6Sn4", "space_group": "R-3m", "property": "plasma frequency and Fermi velocity", "method": {"name": "r²SCAN", "program": "The DFT code and BoltzTraP2 26.3.1", "known_error": "In our tests on 28 metals, its plasma frequencies missed the measured ones by 13% in the median and were mostly too high, most of all in the magnets Fe and FeSn, at 1.7 and 2.6 times the measured."}, "notes": ["BoltzTraP2 interpolated the bands from 1590 irreducible k-points. The sums over the Fermi surface are at 300 K, without spin–orbit coupling, averaged over magnetic domains. The plasma frequency is Drude's, unscreened. All electrons are taken to have one mean free path λ, which isn't calculated. Correlations that make electrons heavier are left out.", "These are the figures of the magnetic order that is given, and can change much with that order.", "The remaining notes are on the crystal's structure and ground state.", "r²SCAN can give a metal moments that are too large, or that the real one lacks, and can choose the wrong order."], "caution": "The crystal's structure or ground state is in some doubt; see the notes after the results.", "structure": {"cell": {"a": 5.529, "c": 21.794}, "sites": [["Sc", "3a", 0, 0, 0], ["V", "18h", 0.1524, 0.8476, 0.4399], ["Sn", "6c", 0, 0, 0.1284], ["Sn", "6c", 0, 0, 0.3295]], "relaxed_in": "r²SCAN", "starting_structure": "a calculated one from the Open Quantum Materials Database"}, "values": {"plasma_frequency_eV": 2.3, "rms_fermi_velocity_1e5_m_per_s": 2.84, "resistivity_times_mean_free_path_1e-16_ohm_m2": 28.2, "lowest_plasma_frequency_eV": 1.71, "highest_plasma_frequency_eV": 2.54, "resistivity_times_mean_free_path_along_best_axis_1e-16_ohm_m2": 23.8, "resistivity_times_mean_free_path_along_worst_axis_1e-16_ohm_m2": 45.2}, "ground_state": {"method": "r²SCAN", "program": "dft", "energy_above_hull_meV_per_atom": 31, "magnetic_order": "antiferromagnetic"}, "notes_on_the_results": {"notes": ["The plasma frequency is 2.54 eV in the ab plane and 1.71 along c, with a root mean square of 2.30. On their own k-mesh, these sums have 0.44 states per eV and atom at the Fermi level.", "The resistivity times λ is 23.8 × 10⁻¹⁶ Ω m² in the ab plane and 45.2 along c, with a harmonic mean of 28.2.", "The remaining notes are on the crystal's structure and ground state.", "In its magnetic order, a distortion strains the crystal by up to 1.1% and shifts atoms by up to 0.08 Å, which is averaged out in the structure that is given."]}, "run_times": {"this_property": ["r²SCAN single point with band energies, 6 runs (11 atoms, 486 k-points, spin-polarised): from 84 s (bands at 203 k-points) to 1.8 min (bands at 795 k-points) on 16 vCPUs (AMD EPYC), summing to 9.4 min.", "BoltzTraP2, band interpolation and Boltzmann transport, 3 runs (11 atoms): from 6 s (12 bands, 203 irreducible k-points) to 17 s (16 bands, 1,590 irreducible k-points) on 4 vCPUs (Intel Xeon), summing to 31 s.", "Together these used 2.5 vCPU-hours."]}}